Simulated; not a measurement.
{"material": "amorphous LaYO₃ on monolayer WS₂", "family": "amorphous insulators on monolayer channels", "design": {"channel": "WS2", "host": "Y", "guest": "La", "share": 0.5, "nitrogen": 0}, "what": "one periodic stack of amorphous LaYO₃ and monolayer WS₂, with two interfaces", "formula": "La21W12Y21H8O67S24", "method": "A stack is periodic, with one perfect trigonal prismatic sheet of 12 formula units between the two faces of a film of the insulator. The film was melted and quenched alone by the learned potential PET-MAD, with every mass set to 25 u, and four hydrogens on each face, which extra anions balance (two H₂O in an oxide). Restraints kept it within 21 Å, the anions apart, and each hydrogen on an anion near its face. That potential, with D3's dispersion, laid the sheet on the film and set the stack's height. Then r²SCAN+rVV10 relaxed its atoms for up to about eight steps at Γ, and r²SCAN at one other k-point lined up the sheet and the film's middle by the potentials at their atoms. The insulator's edges are medians over 6 cells of the glass alone, which PET-MAD quenched and r²SCAN relaxed. They are from PBE0 with 1/ε∞ of exact exchange, in one snapshot of PET-MAD's zero-point and 300 K vibrations. The sheet is cut from the 2H crystal, as r²SCAN+rVV10 relaxes that. Its edges are the free sheet's in HSE06, each moved as spin–orbit coupling moves r²SCAN's. The code is our DFT code, but for the crystal, the spin–orbit shifts and the glass's ε∞, which are VASP's.", "check_against_measurements": {"summary": "This method failed its check, against 20 barriers for holes by photoemission on MoS₂ and WS₂ of one or more layers. A change of insulator was 1.31 eV off (root mean square), where 0.5 was allowed and predicting no change gives 1.28. The values were 1.0 eV off, and the worst, one each of TiO₂ and ZnO, 2.5 eV. Three changes of channel on silica were 0.95 eV off, against 0.57. Six conduction edges by internal photoemission were from 0.4 eV too low to 1.4 eV too high. These figures are from before hydrogen was tethered to the anions in the melt. The channel's gap, which the barrier for electrons subtracts, is unchecked, as are the density, the permittivity and the bonds.", "properties": {}}, "caveats": ["The barriers rest on the dipoles of the film's faces, which the potential and the assumed amount of hydrogen set, and the standard errors leave that out. The potential feels no long-range field, and nothing keeps a film unpolarised. So a stack's barriers are for the film's middle, between faces whose own can differ by 2 eV. An insulator that is grown on a sheet may meet it quite differently, and its screening of the sheet's gap isn't included.", "A stack has a gap if r²SCAN gives it over 0.3 eV at its one k-point. The others are averaged in, and the mean is unsound if they are the majority.", "By our own rule, a cell is partly crystallised if its cations' strongest Bragg peak is over half a perfect crystal's. Glassy ones have 0.15 to 0.4 of it, and some lie between.", "The hybrid's gaps of these glasses can miss those of real films by about 2 eV either way. Silica's is 9.9 eV against a measured 8.9 (Afanas'ev and Stesmans, 2000).", "The quick quench leaves defects in some films, such as molecules of water, or silicon with under four anions."], "against_photoemission": "This very pair wasn't compared. In the check's Y₂O₃ on monolayer WS₂, the barrier for holes is 1.40 eV below one group's measured value. This design may miss by another amount.", "this_stack": {"electron_barrier_ev": 3.2, "hole_barrier_ev": 0.096, "r2scan_gap_at_one_k_point_ev": 1.271}, "mean_of_all_stacks": {"electron_barrier_ev": 3.255, "hole_barrier_ev": 0.04, "percent_with_a_gap": 100.0}, "partly_crystallised": false, "strongest_bragg_peak_of_the_cations": 0.418, "closest_pair_across_without_hydrogen": {"atoms": "S–O", "angstrom": 2.79}, "hydrogens_on_no_anion": 0, "quench_ps": 15.3, "structure_from_learned_potential": {"lattice_angstrom": [[10.97, 0.0, 0.0], [-5.485, 9.5, 0.0], [0.0, 0.0, 24.687]], "sites_fractional": [["W", 0.1322, 0.6195, 0.0547], ["S", 0.7988, 0.2866, 0.9904], ["S", 0.7987, 0.2873, 0.1174], ["W", 0.2958, 0.9517, 0.0565], ["S", 0.9672, 0.6216, 0.9909], ["S", 0.9657, 0.6198, 0.1178], ["W", 0.1317, 0.1198, 0.0551], ["S", 0.8004, 0.7871, 0.9903], ["S", 0.7979, 0.7878, 0.1169], ["W", 0.2989, 0.4543, 0.0548], ["S", 0.9671, 0.1208, 0.9905], ["S", 0.9635, 0.1198, 0.1168], ["W", 0.4658, 0.7865, 0.0539], ["S", 0.1331, 0.4545, 0.991], ["S", 0.131, 0.4523, 0.118], ["W", 0.4638, 0.2861, 0.0553], ["S", 0.1322, 0.9535, 0.992], ["S", 0.1295, 0.953, 0.1191], ["W", 0.6323, 0.6216, 0.0532], ["S", 0.2981, 0.2868, 0.9921], ["S", 0.2987, 0.2877, 0.1187], ["W", 0.7987, 0.9535, 0.0531], ["S", 0.4647, 0.6197, 0.9903], ["S", 0.4664, 0.6208, 0.1178], ["W", 0.632, 0.1203, 0.0545], ["S", 0.2983, 0.7879, 0.9917], ["S", 0.2991, 0.7852, 0.1182], ["W", 0.8005, 0.4535, 0.0536], ["S", 0.4589, 0.1163, 0.9944], ["S", 0.4655, 0.1197, 0.1183], ["W", 0.9655, 0.7869, 0.0548], ["S", 0.6308, 0.4518, 0.9906], ["S", 0.634, 0.4547, 0.1151], ["W", 0.9652, 0.2868, 0.0539], ["S", 0.6306, 0.9542, 0.9901], ["S", 0.6327, 0.9533, 0.1162], ["O", 0.6166, 0.7421, 0.2668], ["Y", 0.6524, 0.8918, 0.5972], ["Y", 0.8301, 0.984, 0.4196], ["La", 0.5573, 0.1601, 0.5736], ["Y", 0.1642, 0.4532, 0.6639], ["Y", 0.2512, 0.9726, 0.3331], ["O", 0.2001, 0.5869, 0.245], ["O", 0.1788, 0.7904, 0.7548], ["O", 0.3507, 0.5631, 0.4477], ["La", 0.2497, 0.0542, 0.4738], ["O", 0.2639, 0.9885, 0.5594], ["O", 0.841, 0.1796, 0.7669], ["O", 0.1142, 0.7915, 0.8595], ["La", 0.415, 0.2773, 0.8665], ["Y", 0.9459, 0.4777, 0.5571], ["O", 0.0543, 0.2301, 0.6898], ["O", 0.9881, 0.2022, 0.4444], ["O", 0.5791, 0.1464, 0.7177], ["O", 0.8519, 0.6975, 0.2315], ["Y", 0.8592, 0.8638, 0.2794], ["Y", 0.7365, 0.5946, 0.7673], ["O", 0.2871, 0.165, 0.3762], ["La", 0.9221, 0.813, 0.5452], ["O", 0.7845, 0.9385, 0.5099], ["O", 0.6317, 0.0332, 0.2358], ["O", 0.7336, 0.9512, 0.6855], ["O", 0.2447, 0.8763, 0.2493], ["Y", 0.1299, 0.9498, 0.7898], ["O", 0.7639, 0.13, 0.585], ["O", 0.4901, 0.4618, 0.5255], ["La", 0.7644, 0.287, 0.8243], ["La", 0.4152, 0.7939, 0.2499], ["O", 0.838, 0.3559, 0.4857], ["O", 0.0187, 0.6025, 0.3779], ["O", 0.0784, 0.3762, 0.573], ["O", 0.0256, 0.6991, 0.5876], ["O", 0.5948, 0.853, 0.4241], ["La", 0.1459, 0.3798, 0.2757], ["La", 0.4389, 0.9343, 0.8569], ["O", 0.0077, 0.9193, 0.4515], ["O", 0.1988, 0.5137, 0.7527], ["O", 0.5583, 0.2771, 0.2322], ["La", 0.5927, 0.6849, 0.4879], ["O", 0.6395, 0.7078, 0.8018], ["O", 0.163, 0.6209, 0.5054], ["O", 0.4737, 0.8307, 0.7747], ["O", 0.529, 0.4669, 0.4091], ["O", 0.57, 0.1899, 0.8918], ["O", 0.3183, 0.6562, 0.8617], ["O", 0.9493, 0.4368, 0.6521], ["La", 0.616, 0.5276, 0.2334], ["Y", 0.2918, 0.4911, 0.5383], ["La", 0.3924, 0.9056, 0.705], ["O", 0.1989, 0.2349, 0.5166], ["O", 0.6693, 0.3022, 0.3941], ["Y", 0.4134, 0.6017, 0.7906], ["O", 0.7049, 0.7177, 0.5867], ["O", 0.4801, 0.9426, 0.6153], ["O", 0.4563, 0.2504, 0.631], ["O", 0.0239, 0.8341, 0.3217], ["O", 0.6063, 0.381, 0.8094], ["La", 0.9857, 0.6105, 0.2759], ["O", 0.0065, 0.0913, 0.2535], ["La", 0.2293, 0.1815, 0.6118], ["La", 0.4537, 0.2604, 0.729], ["Y", 0.9535, 0.9851, 0.6893], ["La", 0.5271, 0.6599, 0.3559], ["O", 0.2383, 0.6909, 0.6509], ["Y", 0.7196, 0.9364, 0.7825], ["Y", 0.952, 0.1639, 0.5345], ["O", 0.423, 0.4474, 0.2975], ["O", 0.38, 0.7597, 0.3396], ["Y", 0.9237, 0.7319, 0.4017], ["Y", 0.0986, 0.5983, 0.8122], ["O", 0.7819, 0.8008, 0.365], ["La", 0.8004, 0.2066, 0.6789], ["O", 0.9072, 0.7765, 0.7183], ["Y", 0.6503, 0.401, 0.4742], ["O", 0.4495, 0.7218, 0.5524], ["O", 0.4833, 0.0972, 0.3255], ["O", 0.7645, 0.1114, 0.3636], ["O", 0.1549, 0.4332, 0.3655], ["O", 0.6625, 0.0261, 0.8494], ["Y", 0.5122, 0.3258, 0.3445], ["La", 0.5466, 0.0365, 0.4074], ["O", 0.1589, 0.1258, 0.8613], ["O", 0.7223, 0.4623, 0.2982], ["La", 0.2419, 0.3298, 0.421], ["Y", 0.5755, 0.4903, 0.6106], ["Y", 0.2283, 0.6631, 0.4142], ["Y", 0.7006, 0.2232, 0.2856], ["O", 0.3615, 0.0778, 0.8108], ["O", 0.9548, 0.0054, 0.7805], ["O", 0.1998, 0.0604, 0.7061], ["O", 0.3425, 0.3744, 0.8003], ["O", 0.2753, 0.8926, 0.4133], ["O", 0.7936, 0.6359, 0.4748], ["O", 0.3365, 0.4361, 0.6231], ["Y", 0.2734, 0.7849, 0.5706], ["La", 0.0782, 0.2599, 0.7924], ["O", 0.497, 0.158, 0.4832], ["La", 0.9065, 0.3461, 0.399], ["O", 0.6029, 0.4932, 0.7007], ["O", 0.0005, 0.3863, 0.8469], ["O", 0.7095, 0.4135, 0.5695], ["O", 0.897, 0.5227, 0.7724], ["O", 0.9287, 0.3684, 0.2853], ["La", 0.0125, 0.6587, 0.6839], ["O", 0.9839, 0.0186, 0.598], ["H", 0.0092, 0.0943, 0.2144], ["H", 0.4937, 0.1996, 0.2099], ["H", 0.6898, 0.0323, 0.2068], ["H", 0.216, 0.9082, 0.2181], ["H", 0.62, 0.1874, 0.9233], ["H", 0.0784, 0.7878, 0.8954], ["H", 0.2904, 0.6028, 0.8949], ["H", 0.0903, 0.083, 0.8897]]}, "structure_after_r2scan": {"lattice_angstrom": [[10.97, 0.0, 0.0], [-5.485, 9.5, 0.0], [0.0, 0.0, 24.687]], "sites_fractional": [["W", 0.084, 0.5695, 0.0558], ["S", 0.7528, 0.2367, 0.992], ["S", 0.7501, 0.2368, 0.1189], ["W", 0.2495, 0.9026, 0.0565], ["S", 0.9185, 0.5703, 0.9915], ["S", 0.9168, 0.5696, 0.1191], ["W", 0.0832, 0.0694, 0.0555], ["S", 0.7511, 0.7367, 0.9906], ["S", 0.7497, 0.7375, 0.1177], ["W", 0.2503, 0.4033, 0.0558], ["S", 0.9179, 0.071, 0.9914], ["S", 0.915, 0.0683, 0.1186], ["W", 0.4163, 0.7363, 0.0546], ["S", 0.0844, 0.4037, 0.9919], ["S", 0.084, 0.4031, 0.1198], ["W", 0.4161, 0.235, 0.0553], ["S", 0.0837, 0.903, 0.9922], ["S", 0.0816, 0.9022, 0.1196], ["W", 0.5837, 0.5709, 0.0541], ["S", 0.2499, 0.2367, 0.9922], ["S", 0.2502, 0.236, 0.1193], ["W", 0.7494, 0.9029, 0.054], ["S", 0.4154, 0.5688, 0.9911], ["S", 0.418, 0.571, 0.1188], ["W", 0.5835, 0.0703, 0.055], ["S", 0.2491, 0.7369, 0.9919], ["S", 0.2511, 0.7363, 0.1194], ["W", 0.7518, 0.4031, 0.0546], ["S", 0.4134, 0.0664, 0.9925], ["S", 0.4179, 0.0701, 0.1196], ["W", 0.9165, 0.736, 0.0554], ["S", 0.5834, 0.4025, 0.9915], ["S", 0.5842, 0.4033, 0.1173], ["W", 0.9179, 0.2372, 0.0556], ["S", 0.5822, 0.9034, 0.9906], ["S", 0.5826, 0.9022, 0.1176], ["O", 0.6386, 0.7663, 0.2649], ["Y", 0.6713, 0.9133, 0.5985], ["Y", 0.8509, 0.9999, 0.4208], ["La", 0.5762, 0.1814, 0.5721], ["Y", 0.175, 0.4665, 0.6624], ["Y", 0.2656, 0.9867, 0.3302], ["O", 0.2066, 0.6153, 0.2436], ["O", 0.203, 0.8101, 0.7563], ["O", 0.3631, 0.572, 0.4481], ["La", 0.2708, 0.0676, 0.4716], ["O", 0.287, 0.0107, 0.5585], ["O", 0.8517, 0.1964, 0.7705], ["O", 0.1381, 0.8088, 0.8601], ["La", 0.4234, 0.2851, 0.8668], ["Y", 0.9594, 0.496, 0.5555], ["O", 0.0597, 0.2454, 0.6908], ["O", 0.9985, 0.2193, 0.4465], ["O", 0.5947, 0.1673, 0.7226], ["O", 0.8762, 0.7268, 0.2234], ["Y", 0.8797, 0.8825, 0.2796], ["Y", 0.7522, 0.616, 0.7688], ["O", 0.3187, 0.1812, 0.3715], ["La", 0.9358, 0.8287, 0.5449], ["O", 0.8018, 0.9554, 0.5114], ["O", 0.6631, 0.044, 0.2233], ["O", 0.7472, 0.9709, 0.6866], ["O", 0.2667, 0.9217, 0.2416], ["Y", 0.1373, 0.9619, 0.7878], ["O", 0.7822, 0.1519, 0.5844], ["O", 0.5073, 0.4803, 0.5274], ["La", 0.775, 0.3064, 0.8255], ["La", 0.4318, 0.8309, 0.2571], ["O", 0.8488, 0.3999, 0.4791], ["O", 0.0313, 0.6148, 0.3766], ["O", 0.09, 0.3931, 0.5717], ["O", 0.0429, 0.7169, 0.587], ["O", 0.6144, 0.8695, 0.4237], ["La", 0.1688, 0.4111, 0.2765], ["La", 0.4321, 0.9365, 0.8477], ["O", 0.0268, 0.9364, 0.4497], ["O", 0.2121, 0.5257, 0.7513], ["O", 0.5861, 0.2985, 0.2488], ["La", 0.6035, 0.7086, 0.4904], ["O", 0.6601, 0.7295, 0.8056], ["O", 0.1799, 0.6383, 0.5053], ["O", 0.4935, 0.8454, 0.7714], ["O", 0.5395, 0.4716, 0.4087], ["O", 0.5708, 0.1966, 0.8997], ["O", 0.3379, 0.6685, 0.8555], ["O", 0.963, 0.4559, 0.6515], ["La", 0.6334, 0.5607, 0.2321], ["Y", 0.3033, 0.5038, 0.5381], ["La", 0.413, 0.927, 0.7028], ["O", 0.2155, 0.2507, 0.5154], ["O", 0.6775, 0.2846, 0.3722], ["Y", 0.4382, 0.6136, 0.782], ["O", 0.7205, 0.7375, 0.5896], ["O", 0.4982, 0.9627, 0.6144], ["O", 0.4799, 0.2729, 0.6339], ["O", 0.0413, 0.8467, 0.3197], ["O", 0.6204, 0.4017, 0.8118], ["La", 0.99, 0.6216, 0.2769], ["O", 0.0184, 0.1157, 0.2562], ["La", 0.2495, 0.1928, 0.6111], ["La", 0.464, 0.2797, 0.7309], ["Y", 0.9655, 0.0028, 0.6899], ["La", 0.5539, 0.6736, 0.3559], ["O", 0.2553, 0.7073, 0.6505], ["Y", 0.7335, 0.9569, 0.7859], ["Y", 0.9728, 0.1783, 0.5362], ["O", 0.4285, 0.464, 0.2925], ["O", 0.3926, 0.7513, 0.3421], ["Y", 0.9353, 0.7444, 0.4003], ["Y", 0.1156, 0.6113, 0.8107], ["O", 0.8058, 0.8261, 0.3639], ["La", 0.8139, 0.2255, 0.6806], ["O", 0.9305, 0.7977, 0.7225], ["Y", 0.6586, 0.4274, 0.4777], ["O", 0.4619, 0.7384, 0.5539], ["O", 0.4862, 0.039, 0.313], ["O", 0.7861, 0.1127, 0.359], ["O", 0.1651, 0.4439, 0.3668], ["O", 0.6633, 0.0396, 0.854], ["Y", 0.5359, 0.35, 0.3393], ["La", 0.5555, 0.0386, 0.4044], ["O", 0.166, 0.1294, 0.8632], ["O", 0.7372, 0.5426, 0.3067], ["La", 0.2592, 0.3412, 0.4198], ["Y", 0.5862, 0.5104, 0.6133], ["Y", 0.2406, 0.6709, 0.414], ["Y", 0.7209, 0.2019, 0.2891], ["O", 0.3694, 0.096, 0.809], ["O", 0.9664, 0.023, 0.7811], ["O", 0.2122, 0.0795, 0.706], ["O", 0.3536, 0.3881, 0.8023], ["O", 0.2931, 0.9056, 0.411], ["O", 0.8008, 0.6608, 0.4731], ["O", 0.3457, 0.446, 0.6224], ["Y", 0.2898, 0.8018, 0.5702], ["La", 0.0925, 0.2773, 0.7923], ["O", 0.521, 0.1797, 0.4797], ["La", 0.9189, 0.3586, 0.3975], ["O", 0.59, 0.5262, 0.7083], ["O", 0.014, 0.4054, 0.8492], ["O", 0.7245, 0.4371, 0.5699], ["O", 0.9114, 0.54, 0.7723], ["O", 0.9342, 0.3834, 0.2862], ["La", 0.0334, 0.6784, 0.6838], ["O", 0.0008, 0.035, 0.599], ["H", 0.0627, 0.1162, 0.2223], ["H", 0.5123, 0.2143, 0.2317], ["H", 0.7322, 0.0161, 0.2165], ["H", 0.1858, 0.8901, 0.2183], ["H", 0.6203, 0.1448, 0.9043], ["H", 0.1031, 0.8123, 0.8955], ["H", 0.3074, 0.609, 0.8871], ["H", 0.081, 0.087, 0.8844]]}, "definitions": "The barrier for holes is the channel's valence edge less the insulator's, and that for electrons is the insulator's conduction edge less the channel's. By our own rule, the glass's valence edge passes over one filled level for every 20 anions, which in oxides usually puts it 0.2 to 0.7 eV under the highest, and with nitrogen can put it further. Its conduction edge passes over up to as many empty levels that are spread over fewer than ten atoms.", "run_times": ["r²SCAN and HSE06 on the channel in our DFT code, 2 runs (3 to 12 atoms): 22 to 28 s each on 16 vCPUs (AMD EPYC, Intel Xeon).", "melt, quench and vibrations of the glass with PET-MAD, 6 runs (95 atoms): 1,310 to 1,797 s each on 4 vCPUs (AMD EPYC).", "r²SCAN relaxation of the glass in our DFT code, 6 runs (95 atoms): 314 to 618 s each on 16 vCPUs (AMD EPYC, Intel Xeon).", "levels of the glass in our DFT code, once with HSE06 and twice with dielectric-dependent PBE0, 6 runs (95 atoms): 247 to 301 s each on 16 vCPUs (AMD EPYC).", "melt and quench of the film with PET-MAD, 16 runs (117 atoms): 1,186 to 2,096 s each on 4 vCPUs (AMD EPYC).", "relaxation of the sheet on the film with PET-MAD and D3, 16 runs (153 atoms): 379 to 645 s each on 4 vCPUs (AMD EPYC).", "r²SCAN+rVV10 relaxation of the stack in our DFT code, 16 runs (153 atoms): 76 to 275 s each on 16 vCPUs (AMD EPYC, Intel Xeon)."]}